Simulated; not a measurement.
{"formula": "Ba4U3O10", "space_group": "C2", "property": "orbital make-up of the electronic states", "method": {"name": "r²SCAN+U (U = 1 eV on uranium), with Löwdin's projections of the states", "program": "dft", "known_error": "We haven't tested it with a U on an f shell, and without a U another choice of orbitals often changes a share by 10 to 60% of itself, and typically moves a centre by 0.1 eV, or by 0.3 for an early metal's d and 0.7 for a metal's p."}, "notes": ["The DFT code projects the states on free atoms' orbitals, made orthogonal by Löwdin's method, and our own script averages over energy, so counts and shares are approximate.", "A shell's centre is the mean energy of the middle 80% of its filled states, over all its element's atoms, and its marks are the means around their 10% and 90% points. Its count includes its share of the bonds, so a formally empty shell has one too.", "What a shell has below the lowest energy that is counted, as in the 2s bands of N, O and F, is left out, so its count can be short.", "Energies are from the valence-band top, and states are counted down to −12 eV, or −17 for Ba 5p. A shell may have gaps between its marks, so its centre is a mean and needn't be a level. Weight in a distant band can pull a mark far out, and the centre too.", "The U lowers the filled states of the shell that it acts on and raises the empty ones, so these figures depend on its size.", "In reality the 5f states of U are much changed by spin–orbit coupling and by correlation, which are left out, so their figures are only a rough guide.", "The shares of the highest filled and the lowest empty state are means over any states that are degenerate with them. Those within 0.3 eV can differ, since a flatter band nearby can outweigh that state.", "The rest of the states lies in shells that aren't named, such as most elements' outer s, or in no orbital, as between the atoms. Most metals' empty p shells aren't projected on, so their neighbours' counts and shares take in part of that weight.", "The empty d shell of Ba is projected on for the shares, and not for the counts.", "The d shells of Ba and U are wide enough to take in part of the neighbours' states, so their weight in the filled states can be too high.", "These states are calculated without spin–orbit coupling, which would split Ba 5p.", "The remaining notes are on the crystal's structure and ground state.", "The ground state's moments on uranium are the spins alone, without the orbital moments that spin–orbit coupling brings. The real moments on uranium, and their order, may be quite different, or they may vanish.", "In our tests on UO₂, CeO₂ and CeF₃, the gap in r²SCAN+U was about 1 to 3 eV too narrow (against the measured gaps in Chen and Kaltsoyannis, J. Phys. Chem. C 126, 11426, 2022; Lukens et al., Chemical Science, 2023; and Itoh et al., Journal of Luminescence, 2009).", "With spin–orbit coupling a gap in r²SCAN+U is usually too narrow, so it needn't be nearer the real one than the gap without.", "r²SCAN+U can choose the wrong magnetic order, or give one to a crystal that really has none."], "caution": "The crystal's structure or ground state is in some doubt; see the notes after the results.", "values": {"filled_shells": {"Ba 5p": {"electrons_per_atom": 5.9, "centre_eV": -14.4, "lower_mark_eV": -14.7, "upper_mark_eV": -13.9}, "U 6d": {"electrons_per_atom": 1.5, "centre_eV": -5.53, "lower_mark_eV": -6.3, "upper_mark_eV": -4.5}, "U 5f": {"electrons_per_atom": 2.8, "centre_eV": -1.73, "lower_mark_eV": -4.9, "upper_mark_eV": -0.3}, "O 2p": {"electrons_per_atom": 4.9, "centre_eV": -4.64, "lower_mark_eV": -5.9, "upper_mark_eV": -3.6}}, "shares_within_0.3_eV_of_the_valence_band_top_percent": {"U 5f": 86, "O 2p": 9, "U 6d": 2, "Ba 5d": 2, "the rest": 1}, "shares_within_0.3_eV_of_the_conduction_band_bottom_percent": {"U 5f": 59, "Ba 5d": 28, "O 2p": 3, "U 6d": 3, "the rest": 6}, "shares_of_the_highest_filled_state_percent": {"U 5f": 84, "O 2p": 13, "Ba 5d": 1, "the rest": 1}, "shares_of_the_lowest_empty_state_percent": {"U 5f": 77, "Ba 5d": 19, "O 2p": 1, "the rest": 2}, "other_spins_edge_below_the_valence_band_top_eV": 3.07, "other_spins_edge_above_the_conduction_band_bottom_eV": 0.16, "top_and_bottom_have_opposite_spins": false}, "structure": {"cell": {"a": 6.324, "b": 6.36, "c": 15.895, "beta": 101.17}, "sites": [["Ba", "4c", 0.0496, 0, 0.1413], ["Ba", "4c", 0.1986, 0.9544, 0.4101], ["U", "2a", 0, 0.4719, 0], ["U", "4c", 0.1438, 0.4682, 0.2867], ["O", "4c", 0.0966, 0.4419, 0.1428], ["O", "4c", 0.0992, 0.2101, 0.7192], ["O", "4c", 0.1067, 0.7165, 0.7131], ["O", "4c", 0.2285, 0.4987, 0.429], ["O", "4c", 0.2383, 0.2093, 0.9951]], "relaxed_in": "r²SCAN+U (U = 1 eV on uranium)", "starting_structure": "a calculated one from the Alexandria database"}, "ground_state": {"method": "r²SCAN+U", "program": "dft", "energy_above_hull_meV_per_atom": 42, "magnetic_order": "ferromagnetic", "kind_of_order_is_decided_in_this_method": false}, "notes_on_the_results": {"notes": ["The highest energy at which Ba 5p holds most of the states is −13.83 eV, and the next band begins 7.25 eV above that.", "The remaining notes are on the crystal's structure and ground state.", "The crystal's relaxation began in space group I4/mmm with 17 atoms in the primitive cell, and didn't keep that symmetry.", "The magnetic order is undecided, since the lowest states are too close to rank with confidence.", "The electrons with a U may settle in several states, and this is the lowest that a search found in this cell. An order of f orbitals can distort a crystal far more here than it really does."]}, "run_times": {"this_property": ["r²SCAN+U single point with density of states, 2 runs (17 atoms, 147 k-points, 676-point k-mesh for the density of states, spin-polarised): 2.9 to 3.9 min each on 16 vCPUs (AMD EPYC).", "Of these, the runs added for the analysis of the shells (methods run: r²SCAN+U) used 63 vCPU-minutes.", "Of these, the runs added for the analysis of the band edges (methods run: r²SCAN+U) used 46 vCPU-minutes.", "A calculation may also rest on runs that weren't added for it."]}}